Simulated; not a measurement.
{"material": "amorphous Tm₁O₁.₂₉N₀.₁₄ on Ge", "family": "amorphous insulators on silicon, germanium and other cubic channels", "design": {"channel": "Ge", "host": "Tm", "guest": null, "share": 0.5, "nitrogen": 0.1}, "what": "one periodic stack of amorphous Tm₁O₁.₂₉N₀.₁₄ and Ge(001), with two interfaces", "formula": "Tm51Ge88N9O79", "method": "A stack is periodic, with two abrupt interfaces on Ge(001), and has no native oxide, interlayer, hydrogen or fixed charge. The insulator has just enough extra anions to take the electrons of the faces' cut bonds. The insulator was melted and quenched between the faces by the learned potential PET-MAD, with every mass set to 25 u, under restraints that keep the channel whole, its back bonds free of anions, the anions apart and the film unpolarised. Then r²SCAN relaxed it for up to about eight steps at one k-point, with the channel's inner planes held, and lined up the two sides by the potentials at their atoms. The insulator's edges are medians over 6 cells of the glass alone, which PET-MAD quenched and r²SCAN relaxed. They are from PBE0 with 1/ε∞ of exact exchange, in one snapshot of PET-MAD's zero-point and 300 K vibrations. The channel's edges are HSE06's at r²SCAN's lattice, with the valence edge raised as spin–orbit coupling raises r²SCAN's. The code is our DFT code, but for the channel's lattice and spin–orbit shift and the glass's ε∞, which are VASP's.", "check_against_measurements": {"summary": "This method failed its check, against internal photoemission from one group on 12 channels and photoemission from seven groups on silicon. Between channels, a change in the insulator's conduction edge over the channel's valence edge was 0.68 eV off (root mean square), where 0.5 was allowed and predicting no change gives 0.70. A change of insulator was 0.69 eV off for electrons, against 0.64, and 0.87 for holes, against 0.92. Without silica, both were about twice as far off as predicting no change. Against internal photoemission, the conduction edges of insulators other than silica lay 0.5 eV too low on silicon, on average, and 0.5 eV too high on germanium. Barriers for holes were 0.7 eV too high on average, and Al₂O₃'s and HfO₂'s on silicon 0.9 to 2.3 eV too high. Nine of the alloy channels weren't compared, SiGe among them. The channel's gap, which the barrier for electrons subtracts, is unchecked, as are the density, the permittivity and the bonds.", "properties": {}}, "known_limit": "Where our DFT code holds a lanthanide's 4f shell in the core, it uses pslibrary's PAW files with an added f projector. That projector was set by agreement with VASP, so a repeat in VASP isn't wholly independent.", "caveats": ["The potential feels no long-range field, and it sets where the ions near the interface end up, and so the interface's dipole. Melting eight pairs again in r²SCAN moved their mean barriers by up to 0.7 eV, and the standard errors leave that out.", "A stack has a gap if r²SCAN gives it over 0.3 eV at its one k-point. The others are averaged in, and the mean is unsound if they are the majority.", "The learned potential treated Tm as Lu. DFT has Tm with its 4f shell in the core, so the edges leave out any 4f levels.", "By our own rule, a cell is partly crystallised if its cations' strongest Bragg peak is over half a perfect crystal's. Glassy ones have 0.15 to 0.4 of it, and some lie between.", "The hybrid's gaps of these glasses can miss those of real films by about 2 eV either way. Silica's is 9.9 eV against a measured 8.9 (Afanas'ev and Stesmans, 2000)."], "this_stack": {"electron_barrier_ev": 2.645, "hole_barrier_ev": 1.118, "r2scan_gap_at_one_k_point_ev": 0.19}, "mean_of_all_stacks": {"electron_barrier_ev": 2.286, "hole_barrier_ev": 1.475, "percent_with_a_gap": 50.0}, "partly_crystallised": false, "strongest_bragg_peak_of_the_cations": 0.448, "mean_atom_of_the_channel_faces": {"bonds_to_insulator_anions": 1.938, "bonds_to_insulator_cations": 0.0, "bonds_along_the_face": 0.0, "share_with_under_four_bonds": 0.125}, "largest_force_left_ev_angstrom": 0.076, "quench_ps": 13.8, "structure_from_learned_potential": {"lattice_angstrom": [[11.361, 0.0, 0.0], [0.0, 11.361, 0.0], [0.0, 0.0, 31.342]], "sites_fractional": [["Ge", 0.9368, 0.0131, 0.466], ["Ge", 0.2826, 0.2632, 0.456], ["Ge", 0.0001, 0.4952, 0.4551], ["Ge", 0.2578, 0.7695, 0.4544], ["Ge", 0.4869, 0.9706, 0.4452], ["Ge", 0.7662, 0.2881, 0.4444], ["Ge", 0.4629, 0.4803, 0.4613], ["Ge", 0.7763, 0.7626, 0.4554], ["Ge", 0.1306, 0.3713, 0.4107], ["Ge", 0.3801, 0.1272, 0.4052], ["Ge", 0.1078, 0.8969, 0.4173], ["Ge", 0.3671, 0.6223, 0.4099], ["Ge", 0.6141, 0.3979, 0.4085], ["Ge", 0.8677, 0.1308, 0.4048], ["Ge", 0.6299, 0.8547, 0.4066], ["Ge", 0.8875, 0.6265, 0.4078], ["Ge", 0.0049, 0.2501, 0.3631], ["Ge", 0.2448, 0.0004, 0.3649], ["Ge", 0.0069, 0.7592, 0.3649], ["Ge", 0.2471, 0.4979, 0.3633], ["Ge", 0.5061, 0.255, 0.3627], ["Ge", 0.7452, 0.9962, 0.3625], ["Ge", 0.4953, 0.7413, 0.3626], ["Ge", 0.7518, 0.5084, 0.3631], ["Ge", 0.125, 0.125, 0.3172], ["Ge", 0.375, 0.375, 0.3172], ["Ge", 0.125, 0.625, 0.3172], ["Ge", 0.375, 0.875, 0.3172], ["Ge", 0.625, 0.125, 0.3172], ["Ge", 0.875, 0.375, 0.3172], ["Ge", 0.625, 0.625, 0.3172], ["Ge", 0.875, 0.875, 0.3172], ["Ge", 0.0, 0.0, 0.2719], ["Ge", 0.25, 0.25, 0.2719], ["Ge", 0.0, 0.5, 0.2719], ["Ge", 0.25, 0.75, 0.2719], ["Ge", 0.5, 0.0, 0.2719], ["Ge", 0.75, 0.25, 0.2719], ["Ge", 0.5, 0.5, 0.2719], ["Ge", 0.75, 0.75, 0.2719], ["Ge", 0.125, 0.375, 0.2265], ["Ge", 0.375, 0.125, 0.2265], ["Ge", 0.125, 0.875, 0.2265], ["Ge", 0.375, 0.625, 0.2265], ["Ge", 0.625, 0.375, 0.2265], ["Ge", 0.875, 0.125, 0.2265], ["Ge", 0.625, 0.875, 0.2265], ["Ge", 0.875, 0.625, 0.2265], ["Ge", 0.0, 0.25, 0.1812], ["Ge", 0.25, 0.0, 0.1812], ["Ge", 0.0, 0.75, 0.1812], ["Ge", 0.25, 0.5, 0.1812], ["Ge", 0.5, 0.25, 0.1812], ["Ge", 0.75, 0.0, 0.1812], ["Ge", 0.5, 0.75, 0.1812], ["Ge", 0.75, 0.5, 0.1812], ["Ge", 0.125, 0.125, 0.1359], ["Ge", 0.375, 0.375, 0.1359], ["Ge", 0.125, 0.625, 0.1359], ["Ge", 0.375, 0.875, 0.1359], ["Ge", 0.625, 0.125, 0.1359], ["Ge", 0.875, 0.375, 0.1359], ["Ge", 0.625, 0.625, 0.1359], ["Ge", 0.875, 0.875, 0.1359], ["Ge", 0.9983, 0.004, 0.0881], ["Ge", 0.253, 0.2449, 0.0903], ["Ge", 0.9971, 0.5047, 0.0886], ["Ge", 0.2496, 0.7529, 0.088], ["Ge", 0.4971, 0.0014, 0.0866], ["Ge", 0.7475, 0.2533, 0.0888], ["Ge", 0.5021, 0.5008, 0.0931], ["Ge", 0.7535, 0.7476, 0.0891], ["Ge", 0.1453, 0.3929, 0.0488], ["Ge", 0.3552, 0.1096, 0.0392], ["Ge", 0.1163, 0.8713, 0.041], ["Ge", 0.3919, 0.6311, 0.0474], ["Ge", 0.6093, 0.372, 0.046], ["Ge", 0.881, 0.1426, 0.0413], ["Ge", 0.6409, 0.8828, 0.0432], ["Ge", 0.8684, 0.6223, 0.039], ["Ge", 0.0331, 0.2696, 0.0007], ["Ge", 0.2016, 0.9995, 0.9844], ["Ge", 0.9742, 0.7699, 0.9924], ["Ge", 0.2937, 0.4947, 0.0006], ["Ge", 0.4625, 0.2647, 0.0021], ["Ge", 0.7811, 0.9943, 0.9953], ["Ge", 0.5349, 0.7357, 0.0009], ["Ge", 0.7211, 0.4996, 0.9968], ["N", 0.6242, 0.8143, 0.8647], ["Tm", 0.0883, 0.5549, 0.7058], ["Tm", 0.3893, 0.5695, 0.7297], ["Tm", 0.9665, 0.0855, 0.9158], ["O", 0.6894, 0.8761, 0.6792], ["Tm", 0.2003, 0.8034, 0.7698], ["Tm", 0.6592, 0.572, 0.5517], ["O", 0.0599, 0.3761, 0.5506], ["O", 0.4003, 0.9057, 0.8771], ["Tm", 0.2516, 0.5244, 0.6284], ["Tm", 0.2619, 0.3148, 0.7808], ["Tm", 0.0403, 0.8105, 0.874], ["O", 0.6228, 0.1105, 0.8676], ["Tm", 0.7034, 0.073, 0.5238], ["N", 0.0691, 0.4918, 0.6383], ["Tm", 0.8922, 0.5746, 0.6214], ["Tm", 0.4469, 0.783, 0.8241], ["O", 0.5207, 0.2554, 0.6589], ["O", 0.4868, 0.7951, 0.9507], ["O", 0.5705, 0.6884, 0.7843], ["O", 0.9267, 0.7214, 0.8339], ["O", 0.5544, 0.4264, 0.5868], ["O", 0.9153, 0.6531, 0.6843], ["O", 0.879, 0.3467, 0.8179], ["O", 0.096, 0.2072, 0.7928], ["O", 0.2937, 0.5032, 0.5607], ["Tm", 0.0902, 0.5408, 0.9251], ["Tm", 0.8568, 0.8043, 0.549], ["O", 0.7202, 0.2455, 0.4949], ["O", 0.0447, 0.2301, 0.6916], ["Tm", 0.4818, 0.2412, 0.8453], ["Tm", 0.5879, 0.6641, 0.9034], ["O", 0.3489, 0.1339, 0.8096], ["O", 0.292, 0.105, 0.6893], ["O", 0.236, 0.1594, 0.4939], ["O", 0.4042, 0.8783, 0.761], ["O", 0.0028, 0.7091, 0.9419], ["Tm", 0.3058, 0.7654, 0.9199], ["Tm", 0.0284, 0.0278, 0.8036], ["O", 0.0749, 0.9356, 0.7446], ["O", 0.8882, 0.3789, 0.4654], ["O", 0.317, 0.6574, 0.7904], ["O", 0.5074, 0.5684, 0.5059], ["O", 0.6495, 0.1811, 0.5732], ["O", 0.9042, 0.907, 0.975], ["O", 0.5498, 0.1864, 0.966], ["Tm", 0.7194, 0.3267, 0.6121], ["O", 0.2607, 0.6996, 0.6009], ["O", 0.9673, 0.9179, 0.5813], ["O", 0.2294, 0.6939, 0.5031], ["N", 0.1979, 0.9344, 0.9321], ["O", 0.4023, 0.1448, 0.5759], ["Tm", 0.6096, 0.4816, 0.8023], ["O", 0.2562, 0.9377, 0.5637], ["O", 0.1397, 0.4478, 0.8092], ["O", 0.0985, 0.1026, 0.621], ["O", 0.631, 0.6226, 0.9739], ["Tm", 0.8025, 0.4339, 0.883], ["Tm", 0.5664, 0.1024, 0.6253], ["O", 0.9641, 0.4588, 0.7406], ["N", 0.7394, 0.4854, 0.6504], ["O", 0.1113, 0.1415, 0.9741], ["O", 0.248, 0.6001, 0.9612], ["O", 0.7807, 0.3048, 0.7218], ["O", 0.4065, 0.4101, 0.8181], ["O", 0.175, 0.6701, 0.8815], ["Tm", 0.2658, 0.0351, 0.8664], ["O", 0.8618, 0.1064, 0.7742], ["O", 0.3699, 0.8802, 0.4724], ["O", 0.9245, 0.9714, 0.6791], ["O", 0.4197, 0.6514, 0.8762], ["Tm", 0.3579, 0.7827, 0.6514], ["Tm", 0.7631, 0.0331, 0.7132], ["Tm", 0.5837, 0.8226, 0.7324], ["Tm", 0.2808, 0.5402, 0.8448], ["O", 0.4002, 0.4786, 0.6665], ["O", 0.7406, 0.6887, 0.5034], ["Tm", 0.3424, 0.2993, 0.6801], ["Tm", 0.7609, 0.1961, 0.825], ["Tm", 0.3502, 0.0412, 0.5223], ["O", 0.0053, 0.6796, 0.5653], ["O", 0.4098, 0.258, 0.7414], ["O", 0.0529, 0.6887, 0.7565], ["N", 0.5174, 0.6815, 0.5962], ["Tm", 0.2828, 0.0521, 0.6196], ["O", 0.5826, 0.0632, 0.7334], ["O", 0.7639, 0.699, 0.5933], ["O", 0.1152, 0.1641, 0.8839], ["O", 0.58, 0.47, 0.7333], ["O", 0.7266, 0.9465, 0.5769], ["O", 0.2536, 0.6607, 0.6926], ["O", 0.7467, 0.044, 0.9428], ["Tm", 0.9277, 0.8085, 0.7209], ["O", 0.6395, 0.3393, 0.8724], ["O", 0.2021, 0.4107, 0.8903], ["Tm", 0.5698, 0.9568, 0.9015], ["Tm", 0.6343, 0.8254, 0.618], ["O", 0.2439, 0.4267, 0.7254], ["Tm", 0.1249, 0.8323, 0.5917], ["O", 0.7994, 0.4456, 0.5627], ["Tm", 0.1141, 0.548, 0.5378], ["O", 0.6195, 0.2818, 0.7937], ["O", 0.7354, 0.1247, 0.6545], ["Tm", 0.9511, 0.2748, 0.7479], ["N", 0.3602, 0.366, 0.9751], ["Tm", 0.7463, 0.737, 0.8168], ["Tm", 0.1003, 0.0503, 0.6886], ["O", 0.6942, 0.5719, 0.8606], ["Tm", 0.2366, 0.2673, 0.9293], ["O", 0.9441, 0.9784, 0.8641], ["Tm", 0.8893, 0.0553, 0.6164], ["O", 0.7534, 0.4158, 0.9503], ["O", 0.2654, 0.3207, 0.6171], ["O", 0.3675, 0.181, 0.8958], ["O", 0.4635, 0.9388, 0.6317], ["O", 0.8936, 0.2405, 0.5981], ["Tm", 0.6844, 0.2229, 0.9244], ["O", 0.9746, 0.495, 0.8739], ["O", 0.8621, 0.2282, 0.8913], ["Tm", 0.9689, 0.5555, 0.8025], ["N", 0.8379, 0.8945, 0.4822], ["Tm", 0.4003, 0.0673, 0.7476], ["Tm", 0.3825, 0.6644, 0.5481], ["Tm", 0.0679, 0.2991, 0.6213], ["Tm", 0.3991, 0.3385, 0.5634], ["Tm", 0.5596, 0.5469, 0.6456], ["O", 0.5342, 0.0284, 0.4954], ["O", 0.7723, 0.8467, 0.758], ["O", 0.9087, 0.107, 0.5109], ["Tm", 0.5967, 0.2733, 0.725], ["N", 0.3843, 0.3577, 0.4858], ["O", 0.0437, 0.3566, 0.9535], ["O", 0.5004, 0.6982, 0.6909], ["N", 0.1655, 0.8995, 0.8282], ["Tm", 0.0497, 0.3228, 0.8519], ["Tm", 0.7865, 0.4938, 0.7172], ["O", 0.2012, 0.8966, 0.6513], ["O", 0.7806, 0.5673, 0.782], ["Tm", 0.899, 0.3045, 0.5325]]}, "structure_after_r2scan": {"lattice_angstrom": [[11.361, 0.0, 0.0], [0.0, 11.361, 0.0], [0.0, 0.0, 31.342]], "sites_fractional": [["Ge", 0.923, 0.0066, 0.4686], ["Ge", 0.2717, 0.2552, 0.4543], ["Ge", 0.994, 0.4899, 0.4594], ["Ge", 0.2525, 0.7577, 0.4538], ["Ge", 0.4825, 0.9617, 0.4457], ["Ge", 0.7584, 0.2813, 0.4478], ["Ge", 0.4566, 0.4672, 0.4612], ["Ge", 0.7734, 0.7509, 0.4555], ["Ge", 0.1248, 0.3722, 0.4105], ["Ge", 0.3776, 0.12, 0.4047], ["Ge", 0.1082, 0.8881, 0.4153], ["Ge", 0.3663, 0.615, 0.4091], ["Ge", 0.6121, 0.3905, 0.408], ["Ge", 0.8648, 0.1276, 0.4057], ["Ge", 0.6287, 0.8504, 0.4068], ["Ge", 0.8862, 0.6188, 0.4078], ["Ge", 0.0025, 0.2488, 0.3638], ["Ge", 0.2425, 0.9965, 0.3643], ["Ge", 0.0025, 0.7545, 0.3645], ["Ge", 0.2439, 0.4942, 0.3629], ["Ge", 0.5023, 0.2506, 0.3628], ["Ge", 0.7438, 0.9937, 0.3632], ["Ge", 0.4932, 0.739, 0.3627], ["Ge", 0.7493, 0.5049, 0.3632], ["Ge", 0.125, 0.125, 0.3172], ["Ge", 0.375, 0.375, 0.3172], ["Ge", 0.125, 0.625, 0.3172], ["Ge", 0.375, 0.875, 0.3172], ["Ge", 0.625, 0.125, 0.3172], ["Ge", 0.875, 0.375, 0.3172], ["Ge", 0.625, 0.625, 0.3172], ["Ge", 0.875, 0.875, 0.3172], ["Ge", 0.0, 0.0, 0.2719], ["Ge", 0.25, 0.25, 0.2719], ["Ge", 0.0, 0.5, 0.2719], ["Ge", 0.25, 0.75, 0.2719], ["Ge", 0.5, 0.0, 0.2719], ["Ge", 0.75, 0.25, 0.2719], ["Ge", 0.5, 0.5, 0.2719], ["Ge", 0.75, 0.75, 0.2719], ["Ge", 0.125, 0.375, 0.2265], ["Ge", 0.375, 0.125, 0.2265], ["Ge", 0.125, 0.875, 0.2265], ["Ge", 0.375, 0.625, 0.2265], ["Ge", 0.625, 0.375, 0.2265], ["Ge", 0.875, 0.125, 0.2265], ["Ge", 0.625, 0.875, 0.2265], ["Ge", 0.875, 0.625, 0.2265], ["Ge", 0.0, 0.25, 0.1812], ["Ge", 0.25, 0.0, 0.1812], ["Ge", 0.0, 0.75, 0.1812], ["Ge", 0.25, 0.5, 0.1812], ["Ge", 0.5, 0.25, 0.1812], ["Ge", 0.75, 0.0, 0.1812], ["Ge", 0.5, 0.75, 0.1812], ["Ge", 0.75, 0.5, 0.1812], ["Ge", 0.125, 0.125, 0.1359], ["Ge", 0.375, 0.375, 0.1359], ["Ge", 0.125, 0.625, 0.1359], ["Ge", 0.375, 0.875, 0.1359], ["Ge", 0.625, 0.125, 0.1359], ["Ge", 0.875, 0.375, 0.1359], ["Ge", 0.625, 0.625, 0.1359], ["Ge", 0.875, 0.875, 0.1359], ["Ge", 0.9972, 0.0044, 0.0884], ["Ge", 0.2526, 0.2448, 0.0912], ["Ge", 0.9976, 0.5045, 0.0897], ["Ge", 0.2492, 0.7534, 0.0897], ["Ge", 0.497, 0.0015, 0.088], ["Ge", 0.7485, 0.2523, 0.0898], ["Ge", 0.502, 0.5024, 0.0945], ["Ge", 0.7541, 0.7464, 0.0903], ["Ge", 0.1458, 0.3938, 0.0501], ["Ge", 0.3593, 0.113, 0.0408], ["Ge", 0.1188, 0.8726, 0.043], ["Ge", 0.3901, 0.6318, 0.0493], ["Ge", 0.6127, 0.3747, 0.0488], ["Ge", 0.8789, 0.1419, 0.0407], ["Ge", 0.639, 0.8802, 0.0454], ["Ge", 0.8708, 0.6233, 0.0401], ["Ge", 0.0373, 0.2659, 0.0031], ["Ge", 0.2083, 0.9972, 0.9879], ["Ge", 0.9779, 0.772, 0.9945], ["Ge", 0.2964, 0.4939, 0.0031], ["Ge", 0.4675, 0.2699, 0.0063], ["Ge", 0.7772, 0.9884, 0.9977], ["Ge", 0.5355, 0.7333, 0.0036], ["Ge", 0.7241, 0.4996, 0.9999], ["N", 0.6268, 0.804, 0.8666], ["Tm", 0.0939, 0.5418, 0.706], ["Tm", 0.3958, 0.5605, 0.7306], ["Tm", 0.9785, 0.0787, 0.9198], ["O", 0.6656, 0.9008, 0.6751], ["Tm", 0.2071, 0.7955, 0.772], ["Tm", 0.657, 0.5519, 0.5514], ["O", 0.0617, 0.3612, 0.5517], ["O", 0.4016, 0.8962, 0.8797], ["Tm", 0.2612, 0.5098, 0.6293], ["Tm", 0.2645, 0.3078, 0.7831], ["Tm", 0.0415, 0.8012, 0.8749], ["O", 0.6258, 0.1033, 0.8699], ["Tm", 0.6858, 0.0649, 0.5287], ["N", 0.074, 0.4813, 0.6364], ["Tm", 0.89, 0.5617, 0.6225], ["Tm", 0.4499, 0.774, 0.8255], ["O", 0.5209, 0.2336, 0.6627], ["O", 0.4893, 0.7888, 0.9531], ["O", 0.5735, 0.6856, 0.7844], ["O", 0.9301, 0.72, 0.8319], ["O", 0.558, 0.4128, 0.5881], ["O", 0.9161, 0.6388, 0.6862], ["O", 0.8827, 0.3374, 0.823], ["O", 0.0995, 0.1992, 0.797], ["O", 0.2962, 0.4861, 0.5603], ["Tm", 0.0921, 0.5355, 0.9281], ["Tm", 0.8452, 0.7906, 0.5503], ["O", 0.7089, 0.2401, 0.4979], ["O", 0.0518, 0.2145, 0.6935], ["Tm", 0.4857, 0.2344, 0.8478], ["Tm", 0.5918, 0.6543, 0.9058], ["O", 0.3523, 0.1262, 0.8127], ["O", 0.2962, 0.0901, 0.6907], ["O", 0.2091, 0.1483, 0.4872], ["O", 0.4058, 0.8698, 0.7624], ["O", 0.0049, 0.7086, 0.9446], ["Tm", 0.3089, 0.7605, 0.9218], ["Tm", 0.0326, 0.0193, 0.8059], ["O", 0.0792, 0.9255, 0.747], ["O", 0.8833, 0.3694, 0.4657], ["O", 0.3218, 0.6476, 0.7925], ["O", 0.5048, 0.5514, 0.5053], ["O", 0.6338, 0.1591, 0.5808], ["O", 0.9057, 0.9088, 0.978], ["O", 0.5602, 0.1931, 0.9724], ["Tm", 0.719, 0.3069, 0.6151], ["O", 0.2446, 0.6821, 0.5969], ["O", 0.958, 0.9095, 0.5789], ["O", 0.2187, 0.6829, 0.5014], ["N", 0.2015, 0.9314, 0.9365], ["O", 0.3772, 0.1366, 0.5673], ["Tm", 0.6115, 0.4724, 0.8048], ["O", 0.2476, 0.926, 0.5621], ["O", 0.1446, 0.4391, 0.8127], ["O", 0.0959, 0.0879, 0.622], ["O", 0.6309, 0.6205, 0.9785], ["Tm", 0.806, 0.4278, 0.8854], ["Tm", 0.5835, 0.0711, 0.6386], ["O", 0.9702, 0.448, 0.7432], ["N", 0.741, 0.4667, 0.6534], ["O", 0.1183, 0.139, 0.9783], ["O", 0.2483, 0.5994, 0.9647], ["O", 0.7848, 0.294, 0.7286], ["O", 0.4099, 0.4021, 0.8209], ["O", 0.178, 0.663, 0.8846], ["Tm", 0.2716, 0.0289, 0.8683], ["O", 0.8672, 0.0952, 0.7774], ["O", 0.3657, 0.8671, 0.4703], ["O", 0.9269, 0.9531, 0.6809], ["O", 0.4228, 0.6441, 0.8788], ["Tm", 0.3547, 0.766, 0.6474], ["Tm", 0.7727, 0.0268, 0.717], ["Tm", 0.5813, 0.8209, 0.7312], ["Tm", 0.2854, 0.5324, 0.8475], ["O", 0.408, 0.461, 0.6696], ["O", 0.7364, 0.6729, 0.5024], ["Tm", 0.342, 0.2842, 0.6824], ["Tm", 0.7646, 0.1885, 0.8267], ["Tm", 0.3269, 0.0307, 0.5171], ["O", 0.9923, 0.6701, 0.5686], ["O", 0.4125, 0.2494, 0.7442], ["O", 0.063, 0.6761, 0.757], ["N", 0.4989, 0.6679, 0.5974], ["Tm", 0.2885, 0.041, 0.6174], ["O", 0.5859, 0.0563, 0.7352], ["O", 0.7498, 0.6793, 0.5944], ["O", 0.1233, 0.1585, 0.8881], ["O", 0.5833, 0.4629, 0.7364], ["O", 0.7139, 0.9258, 0.576], ["O", 0.2607, 0.6435, 0.6908], ["O", 0.7249, 0.0235, 0.9464], ["Tm", 0.9362, 0.7942, 0.7233], ["O", 0.6419, 0.3327, 0.876], ["O", 0.2058, 0.4058, 0.8946], ["Tm", 0.5724, 0.9475, 0.9036], ["Tm", 0.6224, 0.8083, 0.6178], ["O", 0.2454, 0.4162, 0.7271], ["Tm", 0.1164, 0.8236, 0.5918], ["O", 0.8006, 0.433, 0.5643], ["Tm", 0.1112, 0.5373, 0.546], ["O", 0.6217, 0.274, 0.7967], ["O", 0.7529, 0.1268, 0.659], ["Tm", 0.9593, 0.2641, 0.7495], ["N", 0.3654, 0.3681, 0.978], ["Tm", 0.7463, 0.7285, 0.8164], ["Tm", 0.1079, 0.0332, 0.6892], ["O", 0.6968, 0.5651, 0.8617], ["Tm", 0.2451, 0.2613, 0.9328], ["O", 0.953, 0.9731, 0.8681], ["Tm", 0.8987, 0.0452, 0.6184], ["O", 0.7582, 0.4209, 0.9532], ["O", 0.2686, 0.3062, 0.6187], ["O", 0.3757, 0.1722, 0.8998], ["O", 0.4518, 0.9276, 0.6298], ["O", 0.8947, 0.2277, 0.5979], ["Tm", 0.6865, 0.2115, 0.9261], ["O", 0.9782, 0.4933, 0.8764], ["O", 0.8654, 0.2178, 0.8975], ["Tm", 0.9746, 0.5482, 0.804], ["N", 0.8344, 0.8812, 0.482], ["Tm", 0.4023, 0.0597, 0.7498], ["Tm", 0.3752, 0.6518, 0.5462], ["Tm", 0.0718, 0.2866, 0.621], ["Tm", 0.4017, 0.3231, 0.5644], ["Tm", 0.5626, 0.5334, 0.6463], ["O", 0.5222, 0.0192, 0.4961], ["O", 0.771, 0.8383, 0.7541], ["O", 0.8927, 0.0986, 0.5126], ["Tm", 0.5995, 0.2674, 0.727], ["N", 0.3771, 0.3446, 0.4842], ["O", 0.0462, 0.3522, 0.9563], ["O", 0.5057, 0.6929, 0.6892], ["N", 0.1699, 0.8905, 0.8308], ["Tm", 0.0546, 0.3162, 0.8554], ["Tm", 0.7909, 0.4836, 0.72], ["O", 0.1997, 0.8836, 0.6503], ["O", 0.7859, 0.5586, 0.7846], ["Tm", 0.8995, 0.2939, 0.5339]]}, "definitions": "The barrier for holes is the channel's valence edge less the insulator's, and that for electrons is the insulator's conduction edge less the channel's. By our own rule, the glass's valence edge passes over one filled level for every 20 anions, which in oxides usually puts it 0.2 to 0.7 eV under the highest, and with nitrogen can put it further. Its conduction edge passes over up to as many empty levels that are spread over fewer than ten atoms.", "run_times": ["r²SCAN and HSE06 on the channel's crystal in our DFT code (8 atoms): 44 s on 16 vCPUs (Intel Xeon).", "melt, quench and vibrations of the glass with PET-MAD, 6 runs (102 atoms): 1,626 to 2,265 s each on 4 vCPUs (AMD EPYC).", "r²SCAN relaxation of the glass in our DFT code, 6 runs (102 atoms): 240 to 952 s each on 16 vCPUs (AMD EPYC, Intel Xeon).", "levels of the glass in our DFT code, once with HSE06 and twice with dielectric-dependent PBE0, 6 runs (102 atoms): 268 to 983 s each on 16 vCPUs (AMD EPYC, Intel Xeon).", "melt and quench of the insulator on the channel with PET-MAD, 10 runs (227 atoms): 635 to 1,503 s each on 16 vCPUs (AMD EPYC, Intel Xeon).", "r²SCAN relaxation of the stack in our DFT code, 10 runs (227 atoms): 363 to 1,202 s each on 16 vCPUs (AMD EPYC, Intel Xeon)."]}